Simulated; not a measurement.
{"formula": "Zr2Zn3Al", "space_group": "P6_3/mmc", "property": "Bader charges", "method": {"name": "r²SCAN, with Bader's analysis of the density", "program": "our DFT code", "known_error": "In our tests on over 100 crystals, our DFT code's and VASP's mean charges of an element differed by 0.01 e in the median, and by about 0.3 e at most, in perchlorates, where our DFT code's match a calculation with all the electrons."}, "notes": ["Sites are numbered by element in the order of the structure's list, and are given only where an element's atoms differ by 0.05 e or more.", "A range is over the atoms of one site, which the magnetic order or its distortion makes unlike.", "A Bader charge is not an oxidation state: in a salt it's usually smaller, and in an alloy it also counts how the atoms share the space.", "Our own script averages the atoms' charges, and gives any maximum of the density on a bond between two like atoms of a non-metal or metalloid to those atoms.", "Electrons between the atoms, as in an electride, count as an atom's unless the density has a maximum there.", "The remaining notes are on the crystal's structure and ground state.", "r²SCAN can give a metal moments that are too large, or that the real one lacks, and can choose the wrong order."], "caution": "The crystal's structure or ground state is in some doubt; see the notes after the results.", "structure": {"cell": {"a": 5.256, "c": 8.416}, "sites": [["Zr", "4f", "1/3", "2/3", 0.0676], ["Zn", "6h", 0.8264, 0.6528, 0.25], ["Al", "2a", 0, 0, 0]], "relaxed_in": "r²SCAN", "starting_structure": "a calculated one from the Alexandria database"}, "values": {"mean_charges_e": {"Zr": 1.1, "Zn": -0.86, "Al": 0.37}, "charges_of_unlike_sites_e": {"Zn": {"from": -0.91, "to": -0.83}}, "mean_basin_volumes_Å3": {"Zr": 16.8, "Zn": 17.7, "Al": 14.0}}, "ground_state": {"method": "r²SCAN", "program": "our DFT code", "energy_above_hull_meV_per_atom": 2, "magnetic_order": "antiferromagnetic", "kind_of_order_is_decided_in_this_method": false}, "notes_on_the_results": {"notes": ["The remaining notes are on the crystal's structure and ground state.", "The magnetic order is undecided, since the lowest states are too close to rank with confidence.", "In its magnetic order, a distortion strains the crystal by up to 0.5% and shifts atoms by up to 0.02 Å, which is averaged out in the structure that is given."]}, "run_times": {"this_property": ["Our DFT code, r²SCAN single point with Bader charges (24 atoms, 300 k-points, spin-polarised): 52 s on 16 vCPUs (AMD EPYC)."]}}